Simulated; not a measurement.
{"formula": "Ti4RuRh3", "space_group": "P4/mmm", "property": "optical response and colour of a metal", "method": {"name": "r²SCAN", "program": "dft", "known_error": "In our tests on 21 metals, its reflectance near 633 nm missed the measured one by 4 percentage points in the median, but by 19 to 28 in copper, TiN and AuAl₂, and in an earlier test by 38 in VN."}, "notes": ["The spectrum is that of independent particles, without local fields or spin–orbit coupling. The free electrons' damping isn't calculated, but taken as 0.1 eV. The transitions between bands are smeared by 0.1 eV, and their lifetimes, which would smooth peaks and dips, are left out.", "A reflectance is a flat surface's at normal incidence, and the colour is that of its mirror reflection in daylight. They and ε are means over polarisations. The film is free-standing and has that mean ε, and the sunlight is AM1.5G. The sphere is far smaller than the wavelength, and a value for a range is a mean over photon energy. The dip is the lowest clear local minimum from 390 to 750 nm, and its place is only rough.", "The lowest plasmon is taken as the first energy at which ε₁ rises through zero with an ε₂ under 2, or under 5 if that zero is sharp. The strongest peak of energy loss can lie far higher. Over 8 eV ε₁ often grazes zero, so the plasmon can be many eV wide, and another zero could have counted. Its energy hasn't been tested against measurement."], "values": {"unscreened_plasma_energy_of_free_electrons_eV": 5.07, "least_unscreened_plasma_energy_over_polarisations_eV": 4.04, "polarisation_of_plasmon_and_onset": "across c", "lowest_plasmon_eV": 10.85, "interband_onset_eV": null, "reflectance_percent": {"450 nm": 50, "550 nm": 47, "633 nm": 46, "650 nm": 46}, "permittivity_at_633_nm": {"ε1": 8.4, "ε2": 17}, "dip_in_reflectance": {"wavelength_nm": 690, "reflectance_percent": 45}, "interband_ε2": {"0.5 eV": 53, "0.75 eV": 29, "1 eV": 20, "1.25 eV": 19, "1.5 eV": 18, "2 eV": 17, "3 eV": 24, "5 eV": 13}, "colour_CIELAB": {"L*": 74, "a*": 1, "b*": -4, "C*": 4}, "sunlight_absorbed_by_an_opaque_piece_percent": 44, "daylight_through_a_10_nm_film_percent": 24, "width_of_hyperbolic_range_eV": 0.0, "absorption_of_a_small_sphere_in_water_um2_per_um3": {"400 to 700 nm": 9.0, "700 to 1350 nm": 6.9}, "mean_interband_ε2_from_800_to_2500_nm": 25}, "structure": {"cell": {"a": 3.118, "c": 12.058}, "sites": [["Ti", "2g", 0, 0, 0.124], ["Ti", "2g", 0, 0, 0.3751], ["Ru", "1c", 0.5, 0.5, 0], ["Rh", "1d", 0.5, 0.5, 0.5], ["Rh", "2h", 0.5, 0.5, 0.2511]], "relaxed_in": "r²SCAN", "starting_structure": "a calculated one from the Alexandria database"}, "ground_state": {"method": "r²SCAN", "program": "dft", "energy_above_hull_meV_per_atom": 31, "magnetic_order": "none"}, "notes_on_the_results": {"notes": ["The free electrons' plasma energy is 5.07 eV (5.5 across c and 4.0 along c). The plasmon is given for light polarised across c, where the crystal conducts best. That polarisation's ε₁ first rises through zero at 1.53 eV, but with an ε₂ of 15 that is too damped to count as a plasmon. The lowest zero that is sharp, or has little loss, is the plasmon at 10.85 eV.", "Up to 8 eV, the mean ε₂ of the transitions between bands has a local peak of 27 at 3.8 eV. For light polarised across c, the ε₂ of the transitions between bands is already over 1 at 0.3 eV, the lowest energy that is looked at, so no onset is given. A clear window, in which it stays under 1 just above the plasmon, is looked for only where the plasmon lies under 5 eV.", "At 633 nm, depending on the polarisation, it reflects 44% across c and 49% along c, a contrast of 5 points.", "The absorption of a small sphere of it in water has no strong, clear peak between 0.5 and 5 eV, but rises to 35 μm² per μm³ by 5 eV. The sphere's plasmon needs ε₁ near −3.5 and a small ε₂.", "From 1.23 eV to 1.52 eV, ε₁ is negative for one polarisation and positive for another, and that is the widest of several such stretches. But to count as hyperbolic it has to be larger in size than ε₂ in both, and no such range is 0.05 eV wide. Within that stretch it comes nearest at 1.39 eV, where ε is −2.3 + 17i across c and 3.0 + 26i along c."]}, "run_times": {"this_property": ["r²SCAN single point with independent-particle optics (8 atoms, 512 k-points, 128-point k-mesh for the optics, 139 bands, k·p interpolation between the k-points): 1.7 min on 4 vCPUs (AMD EPYC)."]}}